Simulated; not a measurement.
{"formula": "Y4SbAsS2", "space_group": "P2/m", "property": "optical response and colour of a metal", "method": {"name": "r²SCAN", "program": "dft", "known_error": "In our tests on 21 metals, its reflectance near 633 nm missed the measured one by 4 percentage points in the median, but by 19 to 28 in copper, TiN and AuAl₂, and in an earlier test by 38 in VN."}, "notes": ["The spectrum is that of independent particles, without local fields or spin–orbit coupling. The free electrons' damping isn't calculated, but taken as 0.1 eV. The transitions between bands are smeared by 0.1 eV, and their lifetimes, which would smooth peaks and dips, are left out.", "A reflectance is a flat surface's at normal incidence, and the colour is that of its mirror reflection in daylight. They and ε are means over polarisations. The film is free-standing and has that mean ε, and the sunlight is AM1.5G. The sphere is far smaller than the wavelength, and a value for a range is a mean over photon energy. The dip is the lowest clear local minimum from 390 to 750 nm, and its place is only rough.", "The lowest plasmon is taken as the first energy at which ε₁ rises through zero with an ε₂ under 2, or under 5 if that zero is sharp. The strongest peak of energy loss can lie far higher. Over 8 eV ε₁ often grazes zero, so the plasmon can be many eV wide, and another zero could have counted. Its energy hasn't been tested against measurement."], "values": {"unscreened_plasma_energy_of_free_electrons_eV": 4.02, "least_unscreened_plasma_energy_over_polarisations_eV": 3.84, "polarisation_of_plasmon_and_onset": "none, as they are those of the mean ε", "lowest_plasmon_eV": 16.5, "interband_onset_eV": null, "reflectance_percent": {"450 nm": 28, "550 nm": 24, "633 nm": 22, "650 nm": 21}, "permittivity_at_633_nm": {"ε1": 3.8, "ε2": 4.3}, "dip_in_reflectance": {"wavelength_nm": 710, "reflectance_percent": 20}, "interband_ε2": {"0.5 eV": 24, "0.75 eV": 10, "1 eV": 5.0, "1.25 eV": 3.7, "1.5 eV": 3.3, "2 eV": 4.2, "3 eV": 7.5, "5 eV": 7.1}, "colour_CIELAB": {"L*": 56, "a*": -2, "b*": -7, "C*": 7}, "sunlight_absorbed_by_an_opaque_piece_percent": 58, "daylight_through_a_10_nm_film_percent": 60, "width_of_hyperbolic_range_eV": 0.0, "absorption_of_a_small_sphere_in_water_um2_per_um3": {"400 to 700 nm": 13, "700 to 1350 nm": 19}, "mean_interband_ε2_from_800_to_2500_nm": 7.7}, "structure": {"cell": {"a": 7.047, "b": 4.09, "c": 7.121, "beta": 109.55}, "sites": [["Y", "2m", 0.256, 0, 0.7412], ["Y", "2n", 0.2657, 0.5, 0.2667], ["Sb", "1a", 0, 0, 0], ["As", "1f", 0, 0.5, 0.5], ["S", "1e", 0.5, 0.5, 0], ["S", "1g", 0.5, 0, 0.5]], "relaxed_in": "r²SCAN", "starting_structure": "a calculated one from the Alexandria database"}, "ground_state": {"method": "r²SCAN", "program": "dft", "energy_above_hull_meV_per_atom": 43, "magnetic_order": "none"}, "notes_on_the_results": {"notes": ["The free electrons' plasma energy is 4.02 eV (4.2 at 4° from a, 4.0 along b and 3.8 nearly perpendicular to the ab plane). The mean ε₁ first rises through zero at 1.53 eV, but with an ε₂ of 3.8 that is too damped to count as a plasmon. With such a loss a zero counts only if its width is under a fifth of its energy, and this one's width is 0.50 eV. The lowest zero that is sharp, or has little loss, is the plasmon at 16.50 eV.", "Up to 8 eV, the mean ε₂ of the transitions between bands has a local peak of 8.2 at 3.2 eV. It is already over 1 at 0.3 eV, the lowest energy that is looked at, so no onset is given. A clear window, in which it stays under 1 just above the plasmon, is looked for only where the plasmon lies under 5 eV.", "At 633 nm, depending on the polarisation, the reflectance runs from 19 to 25%, a contrast of 7 points by the unrounded values.", "Between 0.5 and 5 eV, a small sphere of it in water absorbs with its most prominent peak at 1.36 eV, where its cross-section for each volume is 37 μm² per μm³ and ε is −3.6 + 3.2i for the polarisation that absorbs most. The sphere's plasmon needs ε₁ near −3.5 and a small ε₂.", "From 6.59 eV to 7.23 eV, ε₁ is negative for one polarisation and positive for another, and that is the widest of several such stretches. But to count as hyperbolic it has to be larger in size than ε₂ in both, and no such range is 0.05 eV wide. Within that stretch it comes nearest at 7.01 eV, where ε is −1.1 + 7.3i at 4° from c and 1.1 + 7.4i nearly perpendicular to the bc plane."]}, "run_times": {"this_property": ["r²SCAN single point with independent-particle optics (8 atoms, 324 k-points, 119 bands, k·p interpolation between the k-points): 2.8 min on 4 vCPUs (AMD EPYC)."]}}